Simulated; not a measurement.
{"formula": "Y2MgPtO6", "space_group": "R3", "property": "Bader charges", "method": {"name": "r²SCAN, with Bader's analysis of the density", "program": "our DFT code", "known_error": "In our tests on over 100 crystals, our DFT code's and VASP's mean charges of an element differed by 0.01 e in the median, and by about 0.3 e at most, in perchlorates, where our DFT code's match a calculation with all the electrons."}, "notes": ["A Bader charge is not an oxidation state: in a salt it's usually smaller, and in an alloy it also counts how the atoms share the space.", "Our own script averages the atoms' charges, and gives any maximum of the density on a bond between two like atoms of a non-metal or metalloid to those atoms.", "The values leave out spin–orbit coupling.", "The remaining notes are on the crystal's structure and ground state.", "In our tests on compounds of Rh, Ir, Pd, Pt or Au with oxygen or a halogen, the gap in r²SCAN was typically 30 to 50% narrower than HSE06's, which may itself be too wide."], "values": {"mean_charges_e": {"Y": 2.24, "Mg": 1.76, "Pt": 1.55, "O": -1.3}, "mean_basin_volumes_Å3": {"Y": 12.7, "Mg": 4.5, "Pt": 12.4, "O": 12.8}}, "structure": {"cell": {"a": 5.499, "c": 13.657}, "sites": [["Y", "3a", 0, 0, 0], ["Y", "3a", 0, 0, 0.4965], ["Mg", "3a", 0, 0, 0.2251], ["Pt", "3a", 0, 0, 0.718], ["O", "9b", 0.0682, 0.3464, 0.7942], ["O", "9b", 0.0702, 0.7176, 0.2953]], "relaxed_in": "r²SCAN", "starting_structure": "a calculated one from the Alexandria database"}, "ground_state": {"method": "r²SCAN", "program": "our DFT code", "energy_above_hull_meV_per_atom": 81, "magnetic_order": "none"}, "notes_on_the_results": {"notes": ["The remaining notes are on the crystal's structure and ground state.", "Another structure of this formula, one built by analogy with a form of Gd₂MgPtO₆, in space group P2_1/c, lies 60 meV per atom below the crystal."]}, "run_times": {"this_property": ["Our DFT code, r²SCAN single point with Bader charges (10 atoms, 7×7×7 k-mesh): 16 s on 4 vCPUs (AMD EPYC)."]}}